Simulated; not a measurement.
{"formula": "RbTlNiCl6", "space_group": "P312", "property": "Bader charges", "method": {"name": "r²SCAN+U+rVV10 (U = 2.4 eV on Ni), with Bader's analysis of the density", "program": "our DFT code", "known_error": "In our tests on over 100 crystals, our DFT code's and VASP's mean charges of an element differed by 0.01 e in the median, and by about 0.3 e at most, in perchlorates, where our DFT code's match a calculation with all the electrons."}, "notes": ["A Bader charge is not an oxidation state: in a salt it's usually smaller, and in an alloy it also counts how the atoms share the space.", "Our own script averages the atoms' charges, and gives any maximum of the density on a bond between two like atoms of a non-metal or metalloid to those atoms.", "The values leave out spin–orbit coupling.", "The remaining notes are on the crystal's structure and ground state.", "In our tests on five chlorides and bromides, the gap in r²SCAN with a U was up to 1.5 eV too narrow.", "r²SCAN+U+rVV10 can choose the wrong magnetic order, or give one to a crystal that really has none."], "caution": "The crystal's structure or ground state is in some doubt; see the notes after the results.", "structure": {"cell": {"a": 6.475, "c": 7.246}, "sites": [["Rb", "1a", 0, 0, 0], ["Tl", "1d", "1/3", "2/3", 0.5], ["Ni", "1f", "2/3", "1/3", 0.5], ["Cl", "6l", 0.3767, 0.0218, 0.3031]], "relaxed_in": "r²SCAN+U+rVV10 (U = 2.4 eV on Ni)", "starting_structure": "a calculated one from the Alexandria database"}, "values": {"mean_charges_e": {"Rb": 0.89, "Tl": 1.4, "Ni": 1.19, "Cl": -0.58}, "mean_basin_volumes_Å3": {"Rb": 28.5, "Tl": 17.7, "Ni": 10.2, "Cl": 31.0}}, "ground_state": {"method": "r²SCAN+U+rVV10", "program": "our DFT code", "energy_above_hull_meV_per_atom": 27, "magnetic_order": "ferromagnetic", "kind_of_order_is_decided_in_this_method": false}, "notes_on_the_results": {"notes": ["The basins leave out 8% of the cell, where the density is under 0.001 electrons per bohr³.", "The remaining notes are on the crystal's structure and ground state.", "The magnetic order is undecided, since the lowest states are too close to rank with confidence.", "The gap depends on the order: in r²SCAN+U+rVV10 and on the same k-points, another state, with opposed spins and no net moment, has a gap that is 0.06 eV wider."]}, "run_times": {"this_property": ["Our DFT code, r²SCAN+U+rVV10 single point with Bader charges (9 atoms, 180 k-points, spin-polarised): 1.9 min on 4 vCPUs (Intel Xeon)."]}}